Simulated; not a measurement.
{"formula": "SiSeS", "space_group": "Ima2", "property": "Pockels effect", "method": {"name": "r²SCAN perturbation theory for χ⁽²⁾, the Raman tensors and the Born charges, and r²SCAN+rVV10 finite displacements for the vibrations at Γ, in a clamped cell at 0 K and at low optical frequency", "program": "The DFT code, with our own scripts for combining those by Veithen, Gonze and Ghosez's formula", "known_error": "In our tests on ten bulk crystals with gaps over 1.5 eV in r²SCAN, a main entry was typically 16% from the measured one and 0.6 to 1.3 times it, but three or four times off against films of AlN and GaN, and other entries were rougher."}, "notes": ["r is in Voigt's notation, with x, y and z along a, b and c. Symmetry gives the entries that aren't listed, and all change sign in the inverted crystal.", "Each largest value is over all polarisations of the light and directions of the field. The field's sense, which isn't given, is the one that makes r positive, and its parts' signs follow that.", "A field E changes the refractive index n by −n³rE/2.", "The remaining notes are on the crystal's structure and ground state.", "The gap in r²SCAN+rVV10 is typically 20 to 30% too narrow, by our tests."], "values": {"largest_r_pm_per_V": 0.45, "largest_n3r_pm_per_V": 3.29, "largest_n3r_over_the_permittivity_along_the_field_pm_per_V": 0.79, "of_the_largest_r": {"light_polarised": "at θ = 47° from z and φ = 90° from x", "field": "at θ = 82° from z and φ = 90° from x", "electrons_part_pm_per_V": 0.3, "ions_part_pm_per_V": 0.15, "clamped_permittivity_along_the_field": 4.17, "vibrations_that_give_most": [{"frequency_cm-1": 152, "part_pm_per_V": 0.19, "kinetic_energy": "53% on S and 41% on Se"}, {"frequency_cm-1": 497, "part_pm_per_V": -0.18, "kinetic_energy": "79% on Si and 12% on Se"}, {"frequency_cm-1": 586, "part_pm_per_V": 0.15, "kinetic_energy": "70% on Si and 30% on S"}]}, "r_pm_per_V": {"r42": -0.45, "r23": -0.25, "r33": 0.16, "r13": 0.04, "r51": -0.02}, "electrons_parts_pm_per_V": {"r42": -0.3, "r23": -0.28, "r33": 0.17, "r13": 0.05, "r51": 0.07}, "ions_parts_pm_per_V": {"r42": -0.15, "r23": 0.02, "r33": -0.01, "r13": 0.0, "r51": -0.09}, "refractive_indices_for_light_polarised": {"along a": 2.301, "along b": 1.972, "along c": 1.912}}, "structure": {"cell": {"a": 5.67, "b": 9.736, "c": 5.747}, "sites": [["Si", "4a", 0, 0, 0], ["Se", "4b", 0.25, 0.1278, 0.2209], ["S", "4b", 0.25, 0.6118, 0.2947]], "relaxed_in": "r²SCAN+rVV10", "starting_structure": "a calculated one from the Open Quantum Materials Database"}, "ground_state": {"method": "r²SCAN+rVV10", "program": "dft", "energy_above_hull_meV_per_atom": 18, "magnetic_order": "none"}, "notes_on_the_results": {"notes": ["The electrons' response keeps r²SCAN's own gap, which is about 2.6 eV on its k-mesh, though a mesh can miss the band edges. The cell is clamped, as above its acoustic resonances, so the part that a piezoelectric strain adds is left out.", "The product n³r is largest for about the same light and field as r.", "The ratio of n³r to the clamped permittivity along the field is largest for about the same light and field as r."]}, "run_times": {"this_property": ["r²SCAN DFPT Raman tensors and χ⁽²⁾ with their ground state (6 atoms, 4×4×4 k-mesh, further k-points of its own for the field's response): 53 s on 16 vCPUs (AMD EPYC).", "r²SCAN+rVV10 finite-difference Γ-point phonons with their ground state (6 atoms, 5×5×5 k-mesh): 38 s on 16 vCPUs (AMD EPYC).", "r²SCAN DFPT permittivity and Born charges with their ground state (6 atoms, 5×5×5 k-mesh, further k-points of its own for the field's response): 11 s on 16 vCPUs (AMD EPYC).", "Together these used 27 vCPU-minutes."]}}